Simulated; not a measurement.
{"film": "amorphous Ga–Zn oxide (Ga:Zn = 2:1)", "defect": "one added Cl", "series": "Added Cl atoms in amorphous Ga–Zn oxide (Ga:Zn = 2:1), from site to site", "method": "Plane-wave PAW DFT in our DFT code, at the one k-point (¼, ¼, ¼) and at the film's own fixed lattice. r²SCAN found the structures, with the middle of a smooth cutoff at 330 eV in the searches and then at 540 eV. HSE06, DD-PBE0 and HISS are single points at those structures, at 510 eV. DD-PBE0 has 1/ε∞ = 0.313 of exact exchange, by the film's calculated ε∞, and HISS is a double range-separated hybrid. An even number of electrons was relaxed without spin, and then tested for a lower magnetic state in r²SCAN, but not in the hybrids. \"HSE06, relaxed\" is no single point, but has each structure converged again in HSE06. At each charge DFT relaxed starting structures about the site. Where a first round of those gave a form of the wanted sort, with an even number of electrons, a learned potential proposed more. The lowest form of that sort was taken, which needn't be the lowest in the cell. Where hops were searched, it then settled, step by step, into any lower minimum that it reaches with its charge kept, either over less than 0.2 eV or, if that minimum is no hop away, by a way no higher than its lowest hop. The film wasn't annealed about it. Only the ion Cl⁻ was searched, between the film's atoms or in the place of an O that it pushes out. The first starts lay within about 3.5 Å of the chosen O, and were followed wherever they relaxed to. A formation energy has the Fermi level at the same method's conduction edge, counts Cl from ½Cl₂ at rest, and has Kumagai and Oba's correction for a charge's images. The edges are from a 2×2×2 mesh through Γ. Electrons that spread over more than a quarter of the atoms are the band's, and give no value. Atoms' charges and spins, lengths and harmonic wavenumbers are r²SCAN's, the last with all but the defect's own atoms held. A free energy adds the ideal gases, those atoms' modes and an O₂'s spin states, less the chosen O's three modes for each O of the film that those atoms include or replace, and no other change in the film's vibrations or edges. To see whether the glass itself had relaxed, each of r²SCAN's forms was undone and relaxed, which can miss a gain. A form one hop away wasn't, and may include one. It's the end of a hop that was recorded, and others may end lower. In, Ga and Zn count as bonded to O, F or N within 2.65, 2.35 and 2.5 Å, and to Cl within 0.35 more. Two anions are bonded within 2.1 Å, or 2.3 with Cl. A metal's count of O leaves out an added O₂. Its bond to O is broken or made if it passes that length by 0.15 Å on both sides. Coordinates are in Å from the middle of the defect's anions, or from the O that has most of a lone hole, as are a form's distances to the chosen site and to other forms. The film's change leaves out any atom that is added or taken out, with its bonds.", "film's_making": "The film is modelled by 8 cubic, periodic and stoichiometric cells of 168 atoms, with no surface and no hydrogen of their own. A learned potential cooled each from a melt, at 10 K/ps from 1,900 to 700 K, at no pressure. r²SCAN relaxed the cells to zero pressure, though a cube keeps a shear stress of about 1 GPa, and aged them: it put a vacancy (neutral, and +2) or a proton at each O, or a hydride beside each metal atom, relaxed, undid that and relaxed again, and kept any form that was over 0.04 eV lower with no O–O or metal–metal bond. A wider search can still find lower ones. A sputtered or ALD film isn't made so, and its structure may differ.", "known_errors": "At 30 sites of ten such defects in three compositions, r²SCAN's search was repeated with up to twice the starts and other random shakes. Of their 55 forms, 51 kept their energy within 0.05 eV. The other four differed by 0.3 to 0.5 eV (20 to 35% of r²SCAN's mean gap), two each way, so a search can miss a lower form. In cells four times as large, relaxed again in r²SCAN at the lower cutoff and with no new search, 55 formation energies moved by 0.13 eV, and 39 levels by 0.12 (root mean squares; both about 9% of that gap). Those of charged added O, of two holes and of two trapped electrons moved by up to 0.5. At the same structures, 16 r²SCAN levels differed in VASP by 0.04 eV, and 47 formation energies by 0.08 (root mean squares; 3 and 6% of that gap).", "lab_check": "No energy or level of this defect in an amorphous film was compared with a measurement, so those and their trends with composition are unchecked. In crystals, the enthalpies of making ZnCl₂, GaCl₃ and InCl₃ from their metals' oxides and Cl₂, with O₂ given off, were compared with measured ones, at 298 K and with r²SCAN's harmonic modes. HSE06's were 0.06 eV off for each Cl (a root mean square; 25% of these small enthalpies), within our bar of 0.2 eV, r²SCAN's 28%, DD-PBE0's 24% and HISS's 9%. HSE06's changes between metals were off by 12% of the measured changes, within our bar of 50%. None has dispersion, which would lower these open crystals, so errors may cancel there. HSE06's gap of amorphous InGaZnO₄ is 21% under measured ones, and DD-PBE0's and HISS's are 8 to 9% over.", "cell": {"atoms": "Ga48 Zn24 O96", "side_Å": 12.79, "film's_density_g/cm³": 5.08}, "site": "cell 5, site 164, an O that was chosen at random, apart from its cell's others", "cell's_gap_eV": {"r²SCAN": 2.04, "HSE06": 3.27, "DD-PBE0": 4.62, "HISS": 4.23, "HSE06, relaxed": 3.29}, "calculated_static_permittivity_in_the_correction": 10.4, "charges": [{"charge": "−1", "starting_structures": "45", "it_is": "a chloride ion", "its_anions": [{"atom": "Cl", "its_metals_(and_how_many_O_each_has)": "Zn at 2.25 Å (4 O), Ga at 2.55 Å (4 O)", "Bader_charge_e": -0.67}], "from_the_chosen_site_Å": 5.85, "film's_change": {"furthest_move": "O by 0.99 Å", "move_over_0.5_Å": "3 O and 1 Zn", "bonds_broken": "3 Zn–O", "bonds_made": "1 Ga–O and 3 Zn–O"}, "atoms_within_3.5_Å_xyz": "Cl 0.00 0.00 0.00; Zn 2.20 -0.22 -0.37; Ga -1.42 -1.34 1.63; O -2.56 0.11 1.30; O -0.75 2.59 -1.07; O 2.29 -0.18 1.85; O 1.71 0.46 -2.45; O 0.59 -2.38 -1.84; O -2.20 -0.76 -2.00; Ga -1.24 -2.32 -1.64; O -0.42 0.42 3.05; O 0.05 -2.46 1.96; Zn 0.43 1.94 -2.45; Ga 1.26 1.12 2.68; O -1.88 -2.61 0.14; Zn -3.18 0.11 -0.55; Ga -0.32 3.18 0.59; O 1.08 2.62 1.62; Ga 1.80 -2.00 1.91; O 2.66 -2.23 0.24", "its_own_atoms'_wavenumbers_cm⁻¹": [291, 209, 168], "formation_energy_eV": {"r²SCAN": -1.37, "HSE06": -1.2, "DD-PBE0": -1.85, "HISS": -1.73, "HSE06, relaxed": -1.23}, "of_which_the_images'_correction_in_r²SCAN_eV": 0.12, "to_add_for_a_free_energy_eV": {"against": "1 bar of Cl₂", "100 °C": 0.35}}], "notes": ["At charge −1, this is the form into which it settled while its hops were searched, 0.18 eV under the first search's lowest in r²SCAN.", "At charge −1, the film doesn't go back once the defect is undone, but in r²SCAN stays 0.25 eV over where it began."], "note_on_the_runs": "A run of rough relaxations has up to four, with the time of all and the steps of the longest.", "run_times": ["rough r²SCAN relaxations of a search, in our DFT code, 15 runs (168 to 169 atoms): 62 to 1,430 s each on 4 vCPUs (AMD EPYC, AMD EPYC 9755, Intel Xeon).", "relaxations with a learned potential, and not DFT (169 atoms): 6 s on one shared H100.", "r²SCAN relaxation and single point, in our DFT code, 4 runs (168 to 169 atoms): 204 to 351 s each on 8 vCPUs (AMD EPYC, AMD EPYC 9755, Intel Xeon, Intel Xeon 6975P-C).", "single points in HSE06, DD-PBE0, HISS, with the search for lower states, in our DFT code, 3 runs (168 to 169 atoms): 38 to 65 s each on one H100.", "HSE06 relaxation and single point, in our DFT code, 3 runs (168 to 169 atoms): 21 to 25 s each on one H100.", "r²SCAN force constants by finite differences, in our DFT code, 3 runs (168 to 169 atoms): 201 to 302 s each on 8 vCPUs (AMD EPYC, AMD EPYC 9755).", "the molecule Cl₂ in each method, with its modes, in our DFT code (2 atoms): 270 s on 8 vCPUs (Intel Xeon).", "single points in r²SCAN, HSE06, DD-PBE0, HISS, with the search for lower states, in our DFT code (168 atoms): 124 s on one H100.", "single points in HSE06, with the search for lower states, in our DFT code (168 atoms): 37 s on one H100."]}